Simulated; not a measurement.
{"formula": "NiNb2O6", "space_group": "Pbcn", "property": "relaxed structure and ground state", "method": {"name": "PBEsol", "program": "dft", "in_general": "The crystal is relaxed with density functional theory in a plane-wave PAW code, using PBEsol, a GGA functional, with spin. DFT starts from a learned potential's guess (PET-MAD or PET-OMat) where that lies near the starting structure, and from the starting structure too where the guess goes far. A few collinear magnetic orders are tried wherever a moment survives, and the relaxation keeps the starting symmetry unless such an order lowers it. All this is at 0 K, for perfectly ordered crystals, without zero-point energy, spin–orbit coupling, a Hubbard U or long-range dispersion forces."}, "structure": {"cell": {"a": 13.927, "b": 5.644, "c": 4.993}, "sites": [["Ni", "4c", 0, 0.1495, 0.25], ["Nb", "8d", 0.158, 0.3186, 0.7415], ["O", "8d", 0.077, 0.115, 0.9141], ["O", "8d", 0.0927, 0.3899, 0.4139], ["O", "8d", 0.2438, 0.3786, 0.0716]], "relaxed_in": "PBEsol", "starting_structure": "a measured one from the Crystallography Open Database", "before_relaxation": {"space_group": "Pbcn", "cell": {"a": 14.032, "b": 5.687, "c": 5.033}, "sites": [["Ni", "4c", 0, 0.1554, 0.25], ["Nb", "8d", 0.1591, 0.319, 0.745], ["O", "8d", 0.079, 0.117, 0.912], ["O", "8d", 0.094, 0.391, 0.425], ["O", "8d", 0.243, 0.378, 0.078]]}}, "values": {"volume_Å3_per_atom": 10.9, "density_g_per_cm3": 5.76, "formation_energy_eV_per_atom": -2.273, "band_gap_eV": 1.16, "least_direct_gap_eV": 1.16, "magnetic_order": "antiferromagnetic", "net_spin_moment_μB_per_formula_unit": 0.0, "largest_atomic_spin_moment_μB": 1.48}, "measured": ["Measured at an unlisted temperature: a = 14.032 Å, b = 5.687 Å and c = 5.033 Å (Wichmann and Müller-Buschbaum, Zeitschrift für anorganische und allgemeine Chemie, 1983; COD 2002316). The relaxed volume is 2.3% smaller. In the measured cell, the relaxed fractional coordinates put every atom within 0.06 Å of its measured place."], "notes_on_the_results": {"notes": ["Relaxed NiNb₂O₆: space group Pbcn, 36 atoms in the primitive cell, 10.90 Å³ per atom, 5.76 g/cm³", "Neighbours: Ni has 6 O (2 at 2.00, 2 at 2.01 and 2 at 2.04 Å) [NiO₆ octahedron, angles 83 to 97°]. Nb has 6 O at 1.83 to 2.25 Å [NbO₆ octahedron, uneven bonds, angles 77 to 106°]. O1 has 1 Nb at 1.83 Å and 2 Ni at 2.00 and 2.01 Å. O2 has 2 Nb at 1.91 and 2.07 Å and 1 Ni at 2.04 Å. O3 has 3 Nb (1 at 1.96, 1 at 2.06 and 1 at 2.25 Å). The shortest Ni–Ni distance is 3.01 Å, Nb–Nb 3.23 Å and Ni–Nb 3.43 Å.", "Formation energy: −2.273 eV per atom, from ferromagnetic fcc Ni (space group Fm-3m), bcc Nb (space group Im-3m) and O₂ molecules.", "Magnetism: antiferromagnetic, with no net moment. Spins are parallel out to 3.01 Å, and opposed in all of the Ni–Ni pairs at 4.68 Å and in none at 4.99 Å. The spins form (110) layers 1.6 to 3.7 Å apart, two up and two down. The moments within atomic spheres, whose radii are about 0.4 of each atom's shortest bond and so grow with it, are Ni ±1.48, O1 ±0.10, O2 ±0.03 μB.", "This is the lowest state found from 12 collinear starts. On the structure relaxed from parallel spins, rougher runs with fewer k-points give the states these energies in meV per Ni, by the share of Ni–Ni pairs that are opposed: this order (none at 3.01 Å, all at 4.68 Å, none at 4.99 Å and half at 7.48 Å), −1.2; none at 3.01 Å, none at 4.68 Å, none at 4.99 Å and half at 7.48 Å, −0.2; none at 3.01 Å, none at 4.68 Å, none at 4.99 Å and all at 7.48 Å, −0.2; parallel, 0; all at 3.01 Å, all at 4.68 Å, none at 4.99 Å and none at 7.48 Å, +3.9. With the full k-points, and relaxed only where that promised a gain, this state lies 1.1 meV per Ni below parallel spins. Relaxing this order promised next to no gain, so its structure is the one to which the parallel start relaxed. The list leaves out further states, from +2.1 up.", "Band gap (PBEsol): 1.16 eV, direct. That is in the zone of the magnetic cell, which is twice as large as the crystal's primitive cell and folds its bands."]}, "run_times": {"this_calculation": ["The learned potential PET-OMat, first guess at the structure, which DFT may not use (36 atoms): 10 s on 4 vCPUs (AMD EPYC).", "PBEsol single point, 10 runs (36 atoms): from 18 s (24 k-points, spin-polarised, light settings) to 57 s (18 k-points, spin-polarised, light settings) on 4 vCPUs (AMD EPYC), summing to 6.3 min.", "PBEsol single point, 10 runs (spin-polarised): from 27 s (72 atoms, 8 k-points, light settings) to 4.2 min (72 atoms, 60 k-points) on 16 vCPUs (Intel Xeon), summing to 11 min.", "PBEsol relaxation (36 atoms, 24 k-points, spin-polarised, 7 steps): 37 s on 16 vCPUs (Intel Xeon).", "PBEsol single point with band energies, 2 runs (72 atoms, 60 k-points, spin-polarised): 1.9 min (bands at 25 k-points) and 4.0 min (bands at 46 k-points) on 16 vCPUs (Intel Xeon).", "Together these used 5.1 vCPU-hours."]}}